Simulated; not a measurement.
{"formula": "BaSrMgSe3", "space_group": "Pnma", "property": "relaxed structure and formation energy", "method": {"name": "r²SCAN+rVV10", "program": "dft"}, "notes": ["A learned potential took the relaxation's first steps, and DFT finished it. No distortion of lower symmetry was looked for, except any that an order of spins or orbitals brings, so the crystal may be unstable against one.", "The hull is built from a list of measured and predicted phases of these elements, in the same method. Most of those were relaxed by a learned potential and then loosely by DFT, which in a few left the potential's cell as it was.", "A label such as Se1 counts that element's sites, in the structure's order.", "Our list of phases has no other structure of this formula, so none was compared.", "The gap in r²SCAN+rVV10 is typically 20 to 30% too narrow, by our tests."], "values": {"formation_energy_eV_per_atom": -2.054, "energy_above_hull_meV_per_atom": 35, "cohesive_energy_eV_per_atom": 4.4, "band_gap_eV": 2.44, "gap_is_direct": true, "least_direct_gap_eV": 2.44, "density_g_per_cm3": 4.66, "volume_Å3_per_atom": 28.85, "magnetic_order": "none", "dimensions_of_bonding": 3, "is_polar": false, "nearest_neighbours_Å": {"Mg–Se": 2.54, "Sr–Se": 3.07, "Ba–Se": 3.28}, "neighbours": {"Ba": "7 Se at 3.28 to 3.40 Å", "Sr": "7 Se at 3.07 to 3.43 Å", "Mg": "4 Se (1 at 2.54, 1 at 2.58 and 2 at 2.60 Å) [MgSe₄ tetrahedron, angles 103 to 118°]", "Se1": "2 Mg at 2.60 Å (118° apart), 3 Sr (2 at 3.29 and 1 at 3.43 Å) and 1 Ba at 3.40 Å", "Se2": "1 Mg at 2.58 Å, 1 Sr at 3.14 Å and 4 Ba (2 at 3.28 and 2 at 3.29 Å)", "Se3": "1 Mg at 2.54 Å, 3 Sr (2 at 3.07 and 1 at 3.35 Å) and 2 Ba at 3.37 Å"}, "shortest_distances_of_other_pairs_Å": {"Sr–Mg": 3.76, "Ba–Mg": 3.78}, "lowest_mixture_of_other_formulas": [{"formula": "Ba2MgSe3", "space_group": "Pnma", "share_of_atoms": 0.5, "formation_energy_eV_per_atom": -2.096, "structure_is_by_analogy": true}, {"formula": "SrSe", "space_group": "Fm-3m", "share_of_atoms": 0.333, "formation_energy_eV_per_atom": -2.388, "structure_is_from": "the Materials Project"}, {"formula": "MgSe", "space_group": "Fm-3m", "share_of_atoms": 0.167, "formation_energy_eV_per_atom": -1.473, "structure_is_from": "the Materials Project"}], "energy_above_that_mixture_meV_per_atom": 35}, "structure": {"cell": {"a": 9.088, "b": 4.449, "c": 17.122}, "sites": [["Ba", "4c", 0.0786, 0.25, 0.2094], ["Sr", "4c", 0.2396, 0.25, 0.9563], ["Mg", "4c", 0.121, 0.25, 0.6286], ["Se", "4c", 0.0125, 0.25, 0.405], ["Se", "4c", 0.1848, 0.25, 0.7753], ["Se", "4c", 0.3731, 0.25, 0.564]], "relaxed_in": "r²SCAN+rVV10", "before_relaxation": {"source": "a calculated one from the Open Quantum Materials Database", "space_group": "Pnma", "cell": {"a": 9.222, "b": 4.481, "c": 17.235}, "sites": [["Ba", "4c", 0.0788, 0.25, 0.21], ["Sr", "4c", 0.2415, 0.25, 0.9573], ["Mg", "4c", 0.1222, 0.25, 0.6291], ["Se", "4c", 0.0116, 0.25, 0.4054], ["Se", "4c", 0.1844, 0.25, 0.7759], ["Se", "4c", 0.3718, 0.25, 0.5639]]}}, "notes_on_the_results": {"notes": ["Through its 7 Se, Ba shares faces with 2 Ba, edges with 2 Ba, 5 Sr and 4 Mg, and corners with 4 Ba and 3 Sr. Through its 7 Se, Sr shares edges with 5 Ba, 6 Sr and 3 Mg, and corners with 3 Ba and 4 Mg. Through its 4 Se, Mg shares edges with 4 Ba and 3 Sr, and corners with 4 Sr and 2 Mg (Mg–Se–Mg 118°).", "The formation energy is relative to bcc Ba, fcc Sr (ferromagnetic in r²SCAN+rVV10, unlike the real metal; the moments lower that metal by about 8 meV per Sr atom), hcp Mg and trigonal Se.", "No moments survive from a start with parallel spins.", "The band gap is direct, at Γ."], "on_the_method": {"known_error": "On compounds with a large volume per atom in our tests, it missed measured formation enthalpies by 0.06 eV per atom and volumes by 1.7% on average. Its competing phases and elements may have used any of our builds. Put on one zero, their energies agreed within 0.13 meV per atom in nine of ten, but about one magnetic run in fifty ended in another state."}}, "run_times": {"relaxation_and_ground_state": ["The learned potential PET-MAD, first guess at the structure, which DFT may not use (24 atoms): 7 s on 4 vCPUs (AMD EPYC).", "r²SCAN+rVV10 single point, 2 runs (24 atoms): 12 s (16 k-points, spin-polarised) and 18 s (56 k-points) on 16 vCPUs.", "r²SCAN+rVV10 relaxation (24 atoms, 16 k-points, 5 steps): 8 s on 16 vCPUs (AMD EPYC).", "r²SCAN+rVV10 single point with band energies (24 atoms, 16 k-points, bands at 32 k-points): 10 s on 16 vCPUs (AMD EPYC).", "r²SCAN+rVV10 single point with band energies (24 atoms, 16 k-points, bands at 4 k-points): 36 s on 4 vCPUs (Intel Xeon).", "Together these used 16 vCPU-minutes."]}}